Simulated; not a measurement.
{"formula": "Ag12Ga6Sn", "space_group": "R-3", "property": "orbital make-up of the electronic states", "method": {"name": "r²SCAN, with Löwdin's projections of the states", "program": "our DFT code", "known_error": "In our tests on 61 crystals, our DFT code and VASP agreed within 0.05 eV on a centre and 1 point on a share nine times in ten, but another choice of orbitals often changes a share by 10 to 60% of itself, and typically moves a centre by 0.1 eV, or by 0.3 for an early metal's d and 0.7 for a metal's p."}, "notes": ["Our DFT code projects the states on free atoms' orbitals, made orthogonal by Löwdin's method, and our own script averages over energy, so counts and shares are approximate.", "A shell's centre is the mean energy of the middle 80% of its filled states, over all its element's atoms, and its marks are the means around their 10% and 90% points. Its count includes its share of the bonds, so a formally empty shell has one too.", "Energies are from the Fermi level, and states are counted down to −12 eV, or −17 for Ga 4s, Ga 4p, Sn 5s and Sn 5p. A shell may have gaps between its marks, so its centre is a mean and needn't be a level. Weight in a distant band can pull a mark far out, and the centre too.", "Densities of states are of both spins, and are converged to about 5%, except beside narrow peaks and in dips. Those at the Fermi level are averaged over about 0.1 eV, so beside a steep edge they take in its tail.", "The rest of the states lies in shells that aren't named, such as most elements' outer s, or in no orbital, as between the atoms. Most metals' empty p shells aren't projected on, so their neighbours' counts and shares take in part of that weight.", "These states are calculated without spin–orbit coupling, which would split Sn 5p.", "The remaining notes are on the crystal's structure and ground state.", "r²SCAN puts grey tin, the reference for Sn, about 0.1 eV per atom too far below white tin, the metal (against the real difference in Mehl et al., arXiv:2010.07168). So a metal's formation energy can be about 0.1 eV too high for each Sn atom, as our fit to measured intermetallics also finds, with a wide scatter. That changes its energy above the hull only where elemental Sn is a competing phase."], "structure": {"cell": {"a": 12.532, "c": 7.298}, "sites": [["Ag", "18f", 0.0116, 0.1398, 0.662], ["Ag", "18f", 0.0657, 0.5642, 0.6665], ["Ga", "18f", 0.0314, 0.2779, 0.3369], ["Sn", "3a", 0, 0, 0]], "relaxed_in": "r²SCAN", "starting_structure": "a calculated one from the Alexandria database"}, "values": {"filled_shells": {"Ag 4d": {"electrons_per_atom": 9.8, "centre_eV": -5.25, "lower_mark_eV": -6.4, "upper_mark_eV": -4.0}, "Ga 4s": {"electrons_per_atom": 1.4, "centre_eV": -6.13, "lower_mark_eV": -9.3, "upper_mark_eV": -1.2}, "Ga 4p": {"electrons_per_atom": 2.4, "centre_eV": -3.72, "lower_mark_eV": -7.7, "upper_mark_eV": -0.6}, "Sn 5s": {"electrons_per_atom": 1.6, "centre_eV": -7.58, "lower_mark_eV": -9.7, "upper_mark_eV": -1.6}, "Sn 5p": {"electrons_per_atom": 3.2, "centre_eV": -3.47, "lower_mark_eV": -6.6, "upper_mark_eV": -0.6}}, "states_at_the_fermi_level_per_eV_per_atom": 0.28, "mean_states_per_eV_per_atom_in_ranges_from_the_fermi_level": {"−1.5 to 0 eV": 0.3, "−0.3 to 0 eV": 0.28, "0 to 0.3 eV": 0.3, "0 to 1.5 eV": 0.3}, "shares_at_the_fermi_level_percent": {"Ga 4p": 44, "Ag 4d": 12, "Ga 4s": 12, "Sn 5p": 9, "Sn 5s": 2, "the rest": 20}, "states_at_the_fermi_level_per_eV_per_atom_of_its_element": {"Ag 4d": 0.054, "Ga 4s": 0.1, "Ga 4p": 0.38, "Sn 5s": 0.11, "Sn 5p": 0.49}}, "ground_state": {"method": "r²SCAN", "program": "our DFT code", "energy_above_hull_meV_per_atom": 59, "magnetic_order": "none"}, "notes_on_the_results": {"notes": ["Within 1.5 eV of the Fermi level the density of states, per eV and atom and averaged over about 0.1 eV, is highest (0.35) at −1.45 eV. Within 1.5 eV of the Fermi level it is lowest (0.26) at +0.70 eV."]}, "run_times": {"this_property": ["Our DFT code, r²SCAN single point with density of states (19 atoms, 6×6×6 k-mesh, 11×11×11 k-mesh for the density of states): 2.7 min on 16 vCPUs (Intel Xeon)."]}}